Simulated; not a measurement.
{"fragment": "HN(CH3)2", "formula": "C2H7N", "face": "θ-CuAl₂(101)", "about": "Part of a network of reactions for the thermal atomic layer deposition of CuAl2 on itself. The slab was cut from the crystal at rev-vdW-DF2's lattice (a = 6.044, c = 4.870 Å), and is 6.3 Å thick, with its lowest 42% of atoms held and Al and Cu outermost. In rev-vdW-DF2 its surface energy is 20% above that of the lowest face that was tried, (001), at chemical potentials midway between those of the film's equilibria with its two neighbouring solids. In rev-vdW-DF2's tests of this slab with Cl, CO and an adatom, a finer k-mesh than the energies' moved an energy of adsorption by up to 0.03 eV (2.5%), a wider cell (where the site was the same) by 0.01 eV (1.1%), and more held layers by 0.11 eV (10.4%), where the percentages are of those energies' mean size. By rev-vdW-DF2's static energies this ending would take up more Al even at the film's Al-poor limit, so a lone fragment here binds to a face that would probably be partly covered. The film is taken to be this form of the crystal, though it may grow in another, or be amorphous.", "method": "Plane-wave PAW DFT. rev-vdW-DF2 made the structures and vibrations, from starts that learned potentials proposed, and r²SCAN+rVV10, optB88-vdW and RPBE are single points on those structures. optB88-vdW is close kin to rev-vdW-DF2, so their agreement shows little, and RPBE has no dispersion, so it binds large fragments too weakly. A star marks what is adsorbed. Each fragment is alone in its cell on a clean face, where a film that grows is crowded and rough. Energies are electronic, with no zero-point energy unless they say so. The slab is Al48Cu24, with its lowest 30 atoms held, in a cell of 1.41 nm² by 22.5 Å, with a dipole correction. Its k-mesh is 2×2 shifted for structures and 3×3 shifted for energies, which are extrapolated from a Gaussian smearing of 0.2 eV. Each energy had a search for lower electronic states. rev-vdW-DF2's also tested for a magnet, and the other methods have spin only where it found one. Free molecules and solids were relaxed in rev-vdW-DF2 too, in cells and meshes of their own, and each method has one cutoff for them and the slab. Atoms count as bonded within 1.22 times the sum of their covalent radii plus 0.1 Å, and hollows of different stacking aren't told apart. Wavenumbers are with the slab held still, so by the reduced mass the stretch of a bond to one of its atoms is too low, by up to about half where that atom is much the lighter.", "search": "The learned potential PET-MAD relaxed 112 starts, which were made by docking it at random sites. It then tried 64 changes to the lowest. Another learned potential relaxed 144 more starts. DFT relaxed 3 of the proposed structures.", "known_errors": ["Against 9 binding energies of H, O and small molecules on Ru, Rh and Ir, derived from measurements, the mean absolute error was 0.33 eV (29% of the mean size) in rev-vdW-DF2, 0.49 (43%) in r²SCAN+rVV10, 0.33 (29%) in optB88-vdW and 0.29 (25%) in RPBE. In rev-vdW-DF2, all of them were too strong. RPBE's error is mostly that of NH₃ and two alkanes, which it binds too weakly or not at all. In rev-vdW-DF2, 7 differences between them of over 0.2 eV (0.61 on average) were 25% off, and 100% had the right sign. So rev-vdW-DF2 missed our pass mark (0.2 eV and 25%, with differences under 50% off and 85% right in sign). Trends between faces are barely tested. No measured case had a halogen, a precursor or a large ligand, or was on Mo or a compound.", "A random 75 early fragments were searched again, about three times as hard and from another seed. In rev-vdW-DF2 that found a state over 0.1 eV lower (3% of a mean formation energy) in 6 of them, by at most 0.8 eV. The larger ones among them had had about 50 to 65 starts on PET-MAD, where later ones have 112."], "adsorption_energy_eV": {"reaction": "HN(CH3)2(g) → HN(CH3)2*", "rev-vdW-DF2": -1.13, "r²SCAN+rVV10": -1.36, "optB88-vdW": -1.16, "RPBE": -0.45, "range": "0.91 eV, 89% of their mean size (0.23 eV without RPBE)", "signs": "agree"}, "formation_energy_eV": {"reaction": "2 CH4(g) + NH3(g) → HN(CH3)2* + 2 H2(g)", "rev-vdW-DF2": 0.76, "r²SCAN+rVV10": 0.75, "optB88-vdW": 0.72, "RPBE": 1.74, "range": "1.02 eV, 103% of their mean size (0.04 eV without RPBE)", "signs": "agree"}, "desorption": {"about": "Whole, by detailed balance with an ideal gas, assuming that every collision sticks with no barrier, on 15 sites a nm². It may react sooner. The adsorbate's atoms vibrate harmonically on a rigid slab, with imaginary modes and those under 50 cm⁻¹ raised to that, which understates the entropy of what is loosely bound.", "°C": [200, 300, 400], "rev-vdW-DF2_zero_point_change_on_adsorbing_eV": 0.07, "free_energy_of_adsorption_at_10_Pa_eV": {"rev-vdW-DF2": [0.13, 0.38, 0.62], "r²SCAN+rVV10": [-0.09, 0.15, 0.39], "optB88-vdW": [0.1, 0.35, 0.59], "RPBE": [0.81, 1.06, 1.3]}, "log10_rate_constant_per_s": {"rev-vdW-DF2": [5.5, 7.3, 8.6], "r²SCAN+rVV10": [3.1, 5.4, 7.0], "optB88-vdW": [5.2, 7.1, 8.4], "RPBE": [12.7, 13.3, 13.7], "range": [9.6, 7.9, 6.7], "range_without_RPBE": [2.4, 1.9, 1.6]}}, "in_rev-vdW-DF2": {"bonded": "N to 1 Al", "bonds_to_the_slab_Å": {"N5–Al(s)": [2.07]}, "own_bonds_Å": {"C1–N5": 1.49, "N5–C7": 1.48}, "bader_charge_e": -0.09, "bader_charges_e": {"C1": 0.27, "N5": -1.18, "C7": 0.28}, "work_function_eV": {"clean": 4.6, "with_it": 3.76}, "largest_move_of_a_slab_atom_Å": 0.15, "wavenumbers_cm-1": "48 53 63 173 181 233 240 370 412 856 985 995 1037 1090 1194 1225 1385 1389 1412 1428 1443 1447 1452 2930 2940 3006 3015 3021 3030 3219", "poses_and_their_eV_above_it_on_the_structures_mesh": [["N to 1 Al", 0.0], ["N to 1 Al", 0.03]], "structure_Å": "C1 0.00 0.00 2.52; H2 0.28 -0.21 3.57; H3 -0.68 0.86 2.48; H4 0.90 0.24 1.94; N5 -0.68 -1.18 1.92; H6 0.00 -1.96 1.89; C7 -1.85 -1.61 2.72; H8 -2.27 -2.53 2.28; H9 -2.62 -0.83 2.68; H10 -1.56 -1.80 3.77; Al(s) -1.15 -0.87 -0.07"}, "run_times": ["a search for a fragment's poses with the learned potential PET-MAD (82 atoms): 669 s on 16 vCPUs (Intel Xeon).", "relaxations with a learned potential, and not DFT (82 atoms): 29 s on one shared H100.", "rev-vdW-DF2 relaxation of a slab, 4 runs (72 to 82 atoms): 53 to 492 s each on 16 vCPUs (AMD EPYC, Intel Xeon).", "rev-vdW-DF2 single point on a slab, with a search for lower electronic states, 3 runs (72 to 82 atoms): 18 to 276 s each on 16 vCPUs (AMD EPYC, Intel Xeon).", "r²SCAN+rVV10 single point on a slab, with a search for lower electronic states, 2 runs (72 to 82 atoms): 100 to 152 s each on 16 vCPUs (AMD EPYC, Intel Xeon).", "optB88-vdW single point on a slab, with a search for lower electronic states, 2 runs (72 to 82 atoms): 28 to 76 s each on 16 vCPUs (AMD EPYC, Intel Xeon).", "RPBE single point on a slab, with a search for lower electronic states, 2 runs (72 to 82 atoms): 21 to 81 s each on 16 vCPUs (AMD EPYC, Intel Xeon).", "rev-vdW-DF2 force constants of an adsorbate by finite differences in the DFT code, 2 runs (82 atoms): 627 to 1,058 s each on 16 vCPUs (AMD EPYC, Intel Xeon)."]}